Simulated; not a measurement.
{"formula": "HfZr2Au6", "space_group": "C2/m", "property": "Bader charges", "method": {"name": "r²SCAN, with Bader's analysis of the density", "program": "our DFT code", "known_error": "In our tests on over 100 crystals, our DFT code's and VASP's mean charges of an element differed by 0.01 e in the median, and by about 0.3 e at most, in perchlorates, where our DFT code's match a calculation with all the electrons."}, "notes": ["Sites are numbered by element in the order of the structure's list, and are given only where an element's atoms differ by 0.05 e or more.", "A Bader charge is not an oxidation state: in a salt it's usually smaller, and in an alloy it also counts how the atoms share the space.", "Our own script averages the atoms' charges, and gives any maximum of the density on a bond between two like atoms of a non-metal or metalloid to those atoms.", "Electrons between the atoms, as in an electride, count as an atom's unless the density has a maximum there.", "The values leave out spin–orbit coupling."], "values": {"mean_charges_e": {"Hf": 1.89, "Zr": 1.8, "Au": -0.92}, "charges_of_unlike_sites_e": {"Au1": -0.88, "Au2": -0.93}, "mean_basin_volumes_Å3": {"Hf": 13.2, "Zr": 13.4, "Au": 21.6}}, "structure": {"cell": {"a": 5.008, "b": 15.646, "c": 4.992, "beta": 119.84}, "sites": [["Hf", "2a", 0, 0, 0], ["Zr", "4h", 0, 0.1656, 0.5], ["Au", "4i", 0.3334, 0, 0.6672], ["Au", "8j", 0.1694, 0.3357, 0.8359]], "relaxed_in": "r²SCAN", "starting_structure": "a calculated one from the Alexandria database"}, "ground_state": {"method": "r²SCAN", "program": "our DFT code", "energy_above_hull_meV_per_atom": 47, "magnetic_order": "none"}, "run_times": {"this_property": ["Our DFT code, r²SCAN single point with Bader charges (9 atoms, 600 k-points): 16 s on 16 vCPUs (AMD EPYC)."]}}